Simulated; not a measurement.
{"formula": "Rb3Ba2PuO6", "space_group": "C2/m", "property": "orbital make-up of the electronic states", "method": {"name": "r²SCAN+U (U = 1 eV on Pu), with Löwdin's projections of the states", "program": "dft", "known_error": "We haven't tested it with a U on an f shell, and without a U another choice of orbitals often changes a share by 10 to 60% of itself, and typically moves a centre by 0.1 eV, or by 0.3 for an early metal's d and 0.7 for a metal's p."}, "notes": ["The DFT code projects the states on free atoms' orbitals, made orthogonal by Löwdin's method, and our own script averages over energy, so counts and shares are approximate.", "A shell's centre is the mean energy of the middle 80% of its filled states, over all its element's atoms, and its marks are the means around their 10% and 90% points. Its count includes its share of the bonds, so a formally empty shell has one too.", "What a shell has below the lowest energy that is counted, as in the 2s bands of N, O and F, is left out, so its count can be short.", "Energies are from the valence-band top, and states are counted down to −12 eV, or −17 for Rb 4p and Ba 5p. A shell may have gaps between its marks, so its centre is a mean and needn't be a level. Weight in a distant band can pull a mark far out, and the centre too.", "The U lowers the filled states of the shell that it acts on and raises the empty ones, so these figures depend on its size.", "In reality the 5f states of Pu are much changed by spin–orbit coupling and by correlation, which are left out, so their figures are only a rough guide.", "The shares of the highest filled and the lowest empty state are means over any states that are degenerate with them. Those within 0.3 eV can differ, since a flatter band nearby can outweigh that state.", "The rest of the states lies in shells that aren't named, such as most elements' outer s, or in no orbital, as between the atoms. Most metals' empty p shells aren't projected on, so their neighbours' counts and shares take in part of that weight.", "The empty d shell of Ba is projected on for the shares, and not for the counts.", "The d shells of Ba and Pu are wide enough to take in part of the neighbours' states, so their weight in the filled states can be too high.", "These states are calculated without spin–orbit coupling, which would split Ba 5p and Rb 4p.", "The remaining notes are on the crystal's structure and ground state.", "r²SCAN+U can choose the wrong magnetic order, or give one to a crystal that really has none."], "caution": "The crystal's structure or ground state is in some doubt; see the notes after the results.", "values": {"filled_shells": {"Rb 4p": {"electrons_per_atom": 5.9, "centre_eV": -10.85, "lower_mark_eV": -11.4, "upper_mark_eV": -10.6}, "Ba 5p": {"electrons_per_atom": 5.9, "centre_eV": -11.31, "lower_mark_eV": -11.7, "upper_mark_eV": -10.2}, "Pu 6d": {"electrons_per_atom": 1.7, "centre_eV": -2.56, "lower_mark_eV": -5.7, "upper_mark_eV": -2.0}, "Pu 5f": {"electrons_per_atom": 4.6, "centre_eV": -1.56, "lower_mark_eV": -2.5, "upper_mark_eV": -0.2}, "O 2p": {"electrons_per_atom": 5.1, "centre_eV": -1.76, "lower_mark_eV": -2.8, "upper_mark_eV": -0.8}}, "shares_within_0.3_eV_of_the_valence_band_top_percent": {"O 2p": 55, "Pu 5f": 39, "Ba 5d": 2, "the rest": 5}, "shares_within_0.3_eV_of_the_conduction_band_bottom_percent": {"Pu 5f": 85, "O 2p": 7, "Ba 5d": 3, "the rest": 5}, "shares_of_the_highest_filled_state_percent": {"O 2p": 59, "Pu 5f": 35, "Ba 5d": 2, "the rest": 4}, "shares_of_the_lowest_empty_state_percent": {"Pu 5f": 96, "Ba 5d": 2, "O 2p": 1, "the rest": 1}, "other_spins_edge_below_the_valence_band_top_eV": 0.72, "other_spins_edge_above_the_conduction_band_bottom_eV": 0.4, "top_and_bottom_have_opposite_spins": false}, "structure": {"cell": {"a": 6.602, "b": 11.428, "c": 6.831, "beta": 108.87}, "sites": [["Rb", "2a", 0, 0, 0], ["Rb", "4g", 0, 0.3361, 0], ["Ba", "4h", 0, 0.1668, 0.5], ["Pu", "2d", 0, 0.5, 0.5], ["O", "4i", 0.2869, 0, 0.6868], ["O", "8j", 0.2, 0.3625, 0.6866]], "relaxed_in": "r²SCAN+U (U = 1 eV on Pu)", "starting_structure": "a calculated one from the Alexandria database"}, "ground_state": {"method": "r²SCAN+U", "program": "dft", "energy_above_hull_meV_per_atom": 0, "magnetic_order": "ferromagnetic", "kind_of_order_is_decided_in_this_method": false}, "notes_on_the_results": {"notes": ["The highest energy at which Rb 4p holds most of the states is −10.45 eV, and the next band begins 7.40 eV above that. The highest energy at which Ba 5p holds most of the states is −11.00 eV, with no empty range between that and the next filled states.", "The remaining notes are on the crystal's structure and ground state.", "The ground state's moments on plutonium are the spins alone, without the orbital moments that spin–orbit coupling brings. The real moments on plutonium, and their order, may be quite different, or they may vanish.", "The magnetic order is undecided, since the lowest states are too close to rank with confidence.", "The gap depends on the order: in r²SCAN+U and on the same k-points, another state, with opposed spins and no net moment, has a gap that is 0.06 eV wider.", "The electrons with a U may settle in several states, and this is the lowest that a search found in this cell."]}, "run_times": {"this_property": ["r²SCAN+U single point with density of states, 2 runs (12 atoms, 100 k-points, 900-point k-mesh for the density of states, spin-polarised): 54 to 75 s each on 16 vCPUs (AMD EPYC).", "Of these, the runs added for the analysis of the shells (methods run: r²SCAN+U) used 20 vCPU-minutes.", "Of these, the runs added for the analysis of the band edges (methods run: r²SCAN+U) used 14 vCPU-minutes.", "A calculation may also rest on runs that weren't added for it."]}}